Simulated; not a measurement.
{"formula": "Zr4O5N2", "space_group": "I4cm", "property": "dielectric response", "method": {"name": "r²SCAN perturbation theory, at 0 K", "program": "dft"}, "notes": ["The indices and the reflectance, at normal incidence, hold well below the gap and above the vibrations, and the polarisability is by Clausius and Mossotti's relation. A single permittivity is a mean over directions, and the single index and the reflectance follow from the mean electronic permittivity. The principal indices are listed lowest first, and the birefringence is their spread.", "Tensors have x along a and y in the plane of a and b, and a Born tensor is that of the atom at its site's listed position, with a row for each direction of the field. An element's sites are numbered in the structure's order.", "The listed frequencies are harmonic, at Γ and transverse, with each degenerate set given once. Stability away from Γ wasn't calculated.", "The static permittivity is for a cell that keeps its shape, so it leaves out any part from a piezoelectric strain.", "The remaining notes are on the crystal's structure and ground state.", "The gap in r²SCAN is typically 20 to 30% too narrow, by our tests."], "caution": "Some of these results are doubtful; see the notes after them.", "values": {"static_permittivity": 26.9, "electronic_permittivity": 5.98, "ionic_permittivity": 20.9, "refractive_index": 2.44, "principal_refractive_indices": [2.443, 2.445, 2.445], "birefringence": 0.002, "reflectance_below_the_gap": 0.176, "electronic_polarisability_Å3_per_formula_unit": 19.6, "static_permittivity_tensor": [[27.7, 0, 0], [0, 27.7, 0], [0, 0, 25.3]], "electronic_permittivity_tensor": [[5.98, 0, 0], [0, 5.98, 0], [0, 0, 5.97]], "born_charges_e": [{"site": "Zr1", "mean": 5.66, "tensor": [[5.81, 0.02, 0], [-0.02, 5.81, 0], [0, 0, 5.37]]}, {"site": "Zr2", "mean": 5.11, "tensor": [[5.32, -0.24, 0], [-0.24, 5.32, 0], [0, 0, 4.69]]}, {"site": "Zr3", "mean": 5.25, "tensor": [[5.34, 0.35, 0.77], [0.35, 5.34, 0.77], [1.02, 1.02, 5.07]]}, {"site": "Zr4", "mean": 5.22, "tensor": [[4.88, 0.72, 0.28], [0.59, 5.45, -0.38], [0.42, -0.19, 5.33]]}, {"site": "O1", "mean": -2.68, "tensor": [[-2.87, 0.41, 0.15], [0.41, -2.87, 0.15], [0.04, 0.04, -2.3]]}, {"site": "O2", "mean": -2.79, "tensor": [[-3.07, -0.09, -0.05], [0, -2.74, -0.27], [0.13, -0.05, -2.56]]}, {"site": "O3", "mean": -2.79, "tensor": [[-3.21, 0.18, -0.1], [0.2, -2.34, 0.14], [-0.24, 0.12, -2.81]]}, {"site": "N1", "mean": -3.63, "tensor": [[-3.25, -0.42, 0.3], [-0.42, -3.25, 0.3], [0.28, 0.28, -4.39]]}, {"site": "N2", "mean": -3.61, "tensor": [[-3.75, -0.62, -0.07], [-0.62, -3.75, -0.07], [-0.02, -0.02, -3.32]]}], "infrared_active_frequencies_cm-1": [134, 136, 143, 148, 150, 160, 171, 182, 186, 199, 209, 220, 237, 257, 263, 271, 280, 287, 297, 299, 325, 335, 341, 344, 347, 361, 361, 369, 396, 399, 408, 439, 451, 454, 463, 479, 485, 513, 526, 547, 553, 579, 592, 595, 606, 648, 671, 697, 699, 711, 748], "permittivity_that_each_adds": [0.96, 0.14, 0.0, 0.36, 0.03, 0.13, 0.09, 0.24, 0.83, 0.14, 0.18, 0.25, 0.67, 0.96, 0.33, 0.08, 1.89, 2.06, 0.0, 1.78, 1.83, 0.54, 0.94, 0.04, 0.44, 0.53, 0.03, 2.62, 1.08, 0.76, 0.16, 0.04, 0.05, 0.01, 0.32, 0.1, 0.0, 0.05, 0.0, 0.08, 0.02, 0.04, 0.01, 0.03, 0.0, 0.01, 0.0, 0.05, 0.01, 0.02, 0.0], "other_optical_frequencies_cm-1": [129, 131, 136, 136, 138, 140, 150, 163, 168, 188, 215, 234, 241, 253, 254, 270, 278, 291, 298, 325, 359, 361, 362, 369, 372, 416, 428, 451, 458, 483, 487, 488, 512, 519, 540, 550, 566, 587, 597, 635, 648, 690, 702, 707, 762], "highest_polar_longitudinal_frequency_cm-1": 749}, "structure": {"cell": {"a": 10.21, "c": 10.089}, "sites": [["Zr", "4a", 0, 0, 0], ["Zr", "4b", 0.5, 0, 0.0346], ["Zr", "8c", 0.229, 0.729, 0.0233], ["Zr", "16d", 0.0297, 0.2443, 0.2508], ["O", "8c", 0.122, 0.622, 0.1802], ["O", "16d", 0.1036, 0.137, 0.6262], ["O", "16d", 0.1169, 0.1495, 0.8808], ["N", "8c", 0.1105, 0.6105, 0.8914], ["N", "8c", 0.1365, 0.6365, 0.6127]], "relaxed_in": "r²SCAN", "starting_structure": "a calculated one from the Materials Project"}, "ground_state": {"method": "r²SCAN", "program": "dft", "energy_above_hull_meV_per_atom": 1, "magnetic_order": "none"}, "notes_on_the_results": {"notes": ["The k-mesh may be coarse for the vibrations. It wasn't refined further, since a small error in their forces would change the static permittivity by under 4%.", "Of the 20.9 that the ions add to the mean permittivity, 2.62 comes from the vibration at 369 cm⁻¹ (kinetic energy 60% O, 23% Zr and 17% N), 2.06 from that at 287 cm⁻¹ (79% O and 21% Zr) and 1.89 from that at 280 cm⁻¹ (53% O and 42% Zr). The lowest vibration that adds 0.1 or more is at 134 cm⁻¹ (96% Zr), and adds 0.96. The polar vibrations' mean frequency, weighted by what each adds and taken over inverse squares, is 261 cm⁻¹.", "The lowest optical vibration's kinetic energy is 59% Zr and 40% O, and the highest one's 88% N.", "The remaining notes are on the crystal's structure and ground state.", "Learned potentials relaxed some other structures of this formula and put them higher, and DFT didn't calculate them, so one may still be lower."], "on_the_method": {"known_error": "In our tests against measurements, in r²SCAN, electronic permittivities over 5, in transition metals' compounds, were typically 16% too high (12 crystals), and static ones from 20 to 40 were 16% off (20, mostly measured at room temperature)."}}, "run_times": {"this_property": ["r²SCAN DFPT Γ-point phonons, permittivity and Born charges with their ground state (44 atoms, 3×3×3 k-mesh, further k-points of its own for the field's response): 6.0 min on 4 vCPUs (AMD EPYC 9R45)."]}}